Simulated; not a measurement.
{"film": "amorphous InGaZnO₄ (cooled at 270 K/ps)", "defect": "one added H", "series": "Added H atoms in amorphous InGaZnO₄ (cooled at 270 K/ps), from site to site", "method": "Plane-wave PAW DFT in our DFT code, at the one k-point (¼, ¼, ¼) and at the film's own fixed lattice. r²SCAN found the structures, with the middle of a smooth cutoff at 330 eV in the searches and then at 540 eV. HSE06, DD-PBE0 and HISS are single points at those structures, at 510 eV. DD-PBE0 has 1/ε∞ = 0.279 of exact exchange, by the film's calculated ε∞, and HISS is a double range-separated hybrid. An even number of electrons was relaxed without spin, and then tested for a lower magnetic state in r²SCAN, but in the hybrids only at saddles with a narrow gap. \"HSE06, relaxed\" is no single point, but has each structure converged again in HSE06. At each charge DFT relaxed starting structures about the site, and for a full shell that stayed there a learned potential proposed more. The lowest form at the site was taken, which needn't be the lowest in the cell. Where hops were searched, it then settled, step by step, into any lower minimum that it reaches with its electrons kept, either over less than 0.2 eV or, if that minimum is no hop away, by a way no higher than its lowest hop. Values are for the settled form unless they say otherwise. H was searched throughout one sphere, of radius 3.5 Å about an O, so its forms lie at different places. At +1 it's a hydroxyl. At −1 it was searched as H⁻ on metal, and separately as a hydroxyl beside two electrons that metals trap within 4.2 Å of the H, and a level takes the lower of those in each method unless it says otherwise. That second search mostly began by drawing two metals together as the O between them made way. It had no learned potential, hops or settling, so how fast its form arises is unknown, and charge 0 wasn't started from it. A formation energy has the Fermi level at the conduction edge, counts O from ½O₂ and H from ½H₂ at rest, and has Kumagai and Oba's correction for a charge's images. A level (q/q′) is the Fermi level at which those charges tie. Levels are counted from the same method's conduction edge in the perfect cell, with its atoms at rest, so a negative one is in the gap and a positive one in the band. That edge is at Γ, from a 2×2×2 mesh. Electrons that spread over more than a quarter of the atoms are the band's, and give no value. Atoms' shares and charges, lengths and harmonic wavenumbers are r²SCAN's. A free energy adds the ideal gas and three modes for each atom that comes or goes, and no other change in the film's vibrations or edges. To see whether the glass itself had relaxed, each full shell's form was undone, with any missing O put back in the best of up to 25 holes. A form one hop away wasn't, and may include such a gain. It's the end of one of the lowest few hops, and others may end lower. In, Ga and Zn count as bonded to O within 2.65, 2.35 and 2.5 Å, and to H within 2.45, 2.2 and 2.25. A bond to O is broken or made if it passes that by 0.15 Å on both sides. Coordinates are in Å from the O, the vacant site, the H or the middle of two H.", "film's_making": "The film is modelled by 8 cubic, periodic and stoichiometric cells of 168 atoms, with no surface and no hydrogen of their own. A learned potential cooled each from a melt, at 270 K/ps from 1,900 to 700 K, at no pressure. r²SCAN relaxed the cells to zero pressure, though a cube keeps a shear stress of about 1 GPa, and aged them: it put a vacancy (neutral, and +2) or a proton at each O, or a hydride beside each metal atom, relaxed, undid that and relaxed again, and kept any form that was over 0.04 eV lower with no O–O or metal–metal bond. A wider search can still find lower ones. A sputtered or ALD film isn't made so, and its structure may differ.", "known_errors": "At 34 sites r²SCAN's search was repeated with twice the effort and another seed. Of their 60 forms, 49 kept their energy within 0.05 eV. Seven came out lower, by up to 0.4 eV (about 30% of r²SCAN's gap), and four higher, by up to 0.75. Forms in five compositions were relaxed again in cells eight times as large, in r²SCAN at the lower cutoff and with no new search. Some bare vacancies then gave their electrons to the band, and fell by 0.4 to 1.5 eV (30% of r²SCAN's gap or more), so the small cell can hold forms that a film wouldn't. They were all three neutral ones whose filled level lay within 0.3 eV of the conduction edge, three of 13 from there to 0.7, and seven of nine at +1 within 0.6, but none of 13 deeper forms. With electrons kept at the defect, 39 levels moved by 0.05 eV (root mean square; 4% of that gap), and 81 formation energies by 0.06, but 20 others, in which more than five atoms move over 0.5 Å, by 0.18 (15%). At the same structures, 16 r²SCAN levels differed in VASP by 0.04 eV, and 40 formation energies by 0.07 (root mean squares; 3 and 5% of the gap). From each method's conduction edge, 29 levels lay on average 0.57 eV higher in r²SCAN than in the RPA with G₀W₀'s edge, and 0.40 higher in HSE06 (19 and 14% of G₀W₀'s gap). DD-PBE0's and HISS's differed from the RPA's by 2 and 5% of it (root mean squares), though their gaps are 17% wider. Those tests were made before the hydroxyl was searched at −1. With about twice the starts its energy stayed within 0.05 eV at 17 of 24 sites, fell at six, by up to 0.3 eV (about 25% of r²SCAN's gap), and rose at one, by 0.4. A site then also starts from the whole cell's other minima, which lowered about one in eight, by a median of 0.3 eV and up to 1.2. Others may be missed by as much. In cells eight times as large, 20 forms with two electrons trapped beside one H were relaxed again too. Five of the nine whose filled level lay over r²SCAN's conduction edge or within 0.3 eV of it gave them to the band, but none of 11 deeper ones. With their electrons kept, their levels moved by 0.05 eV (root mean square; 3% of r²SCAN's gap). With the hydroxyl, 13 r²SCAN levels differed in VASP by 0.02 eV (2% of the gap), and 11 lay on average 0.57 eV over the RPA's, HSE06's 0.36 over, DD-PBE0's 0.04 under and HISS's 0.06 over (19, 12, 1 and 2% of G₀W₀'s gap). The correction for images puts its whole charge at the H, which by a model of two point charges lowers its level by about 0.02 eV.", "lab_check": "We found no measured thermodynamic level or formation energy of this defect in an amorphous film, so those and their trends with composition are unchecked. r²SCAN and HSE06 make H a shallow donor in crystalline ZnO, In₂O₃ and β-Ga₂O₃, as H or muonium is observed to be, while DD-PBE0 and HISS put its (+1/−1) level 0.3 eV under β-Ga₂O₃'s conduction edge. In dense amorphous InGaZnO₄ each method makes the lowest H⁺ stabler than the lowest H⁻ up to the conduction edge, in all eight cells, and in HSE06 no neutral atom was stable at any of 58 sites, as measured carriers and muons imply. A hydroxyl beside two trapped electrons, which was searched after that check, is stabler than the cell's lowest H⁺ at the edge in one of them in DD-PBE0 and HISS, and in none in r²SCAN or HSE06. With no bar set, H⁻'s filled level there (at the 50 or so sites where it stood out from the valence band) was on average 27% shallower in HSE06 than a measured state that grows with H but may be OH's, and 3 to 6% deeper in HISS and DD-PBE0. Five of hydrogen's harmonic wavenumbers in crystalline ZnO and In₂O₃ were 5.3% from measured ones in r²SCAN (root mean square, with the stretches' anharmonicity taken out), which just misses our bar of 5%. HSE06's gap of amorphous InGaZnO₄ is 21% under measured ones, and DD-PBE0's and HISS's are 8 to 9% over.", "cell": {"atoms": "In24 Ga24 Zn24 O96", "side_Å": 13.05, "film's_density_g/cm³": 5.75}, "site": "cell 2, site 107, an O that was chosen at random, apart from its cell's others", "cell's_gap_eV": {"r²SCAN": 1.41, "HSE06": 2.52, "DD-PBE0": 3.5, "HISS": 3.42, "HSE06, relaxed": 2.54}, "calculated_static_permittivity_in_the_correction": 12.3, "charges": [{"charge": "+1", "starting_structures": "53, of which 14 went to another place or bonding", "hydrogen_is": "a hydroxyl", "hydrogen": [{"nearest_O_Å": 0.984, "next_O_Å": 1.76, "between_those_O_Å": 2.62, "nearest_O's_metals": "Zn at 1.97 Å (4 O), Zn at 2.06 Å (4 O), Ga at 2.10 Å (5 O)", "Bader_charge_e": 0.61}], "from_the_chosen_site_Å": 3.54, "film's_change": {"furthest_move": "Zn by 0.55 Å", "move_over_0.5_Å": "1 Zn", "bonds_made": "1 Zn–O"}, "atoms_within_3.5_Å_xyz": "H 0.00 0.00 0.00; O 0.45 0.07 0.87; O 0.22 -0.49 -1.67; Zn 2.20 -0.69 0.09; Zn -0.85 0.06 2.37; O -1.81 1.64 -1.04; Ga 1.66 1.74 1.22; O 2.39 1.26 -0.53; Ga 0.69 -2.27 -1.79; In -1.74 -0.16 -2.41; In 1.15 1.41 -2.39; O -2.54 0.60 1.65; O 0.17 2.89 1.23; Ga -0.89 3.10 -0.37; O -0.50 -3.22 -0.75; Ga -3.21 1.02 -0.05; O 2.38 -2.27 -0.93; O 1.75 0.76 2.88", "H's_wavenumbers_cm⁻¹": [3367, 1071, 856], "formation_energy_eV": {"r²SCAN": -1.13, "HSE06": -0.98, "DD-PBE0": -0.59, "HISS": -0.7, "HSE06, relaxed": -0.94}, "of_which_the_images'_correction_in_r²SCAN_eV": 0.12, "to_add_for_a_free_energy_eV": {"for its H, against 0.05 bar of H₂": {"100 °C": 0.45}}}, {"charge": "0", "searched_without": "any start from the hydroxyl beside trapped electrons, which with one electron may be a form too, and the lowest", "starting_structures": "2, of which 1 trapped their charge elsewhere in the film and 1 gave electrons to the conduction band", "no_form": "r²SCAN found none here, and the hybrids weren't tried."}, {"charge": "−1", "searched_as": "H⁻ on metal", "starting_structures": "45, of which 8 went to another place or bonding and 3 gave electrons to the conduction band", "hydrogen_is": "H on metal", "hydrogen": [{"nearest_O_Å": 2.827, "its_metals": "In at 1.72 Å (4 O)", "Bader_charge_e": -0.33}], "from_the_chosen_site_Å": 2.84, "film's_change": {"furthest_move": "O by 0.97 Å", "move_over_0.5_Å": "4 O and 1 Zn", "bonds_broken": "2 In–O and 1 Zn–O", "bonds_made": "1 In–O, 1 Ga–O and 2 Zn–O"}, "atoms_within_3.5_Å_xyz": "H 0.00 0.00 0.00; In 1.34 1.08 -0.13; O -2.15 1.20 1.38; O -1.38 2.05 -1.57; O 1.19 1.90 1.91; O 1.47 -1.51 2.14; O 2.10 0.66 -2.07; Zn 0.89 0.18 2.90; O -1.28 -1.88 -2.10; Ga -2.05 2.51 0.11; O 3.26 0.49 0.58; Zn -0.97 -0.32 -3.27; Zn -3.34 -0.13 0.89", "H's_wavenumbers_cm⁻¹": [1777, 524, 462], "highest_filled_Kohn–Sham_level_with_over_8%_on_H,_where_near_or_over_the_valence_edge_eV": {"HSE06": -2.43, "DD-PBE0": -3.4, "HISS": -3.27, "HSE06, relaxed": -2.47}, "formation_energy_eV": {"r²SCAN": 0.67, "HSE06": 0.51, "DD-PBE0": 0.1, "HISS": 0.24, "HSE06, relaxed": 0.48}, "of_which_the_images'_correction_in_r²SCAN_eV": 0.11, "to_add_for_a_free_energy_eV": {"for its H, against 0.05 bar of H₂": {"100 °C": 0.28}}}, {"charge": "−1", "searched_as": "a hydroxyl beside two trapped electrons", "starting_structures": "95, of which 29 went to another place or bonding, 27 gave electrons to the conduction band and 4 trapped their charge elsewhere in the film", "hydrogen_is": "a hydroxyl", "hydrogen": [{"nearest_O_Å": 0.982, "next_O_Å": 1.72, "between_those_O_Å": 2.65, "nearest_O's_metals": "Ga at 1.96 Å (5 O), Ga at 1.99 Å (5 O)", "Bader_charge_e": 0.62}], "trapped_electrons": {"of_the_highest_filled_level": "In with 2 O has 43% (and gains 0.98 e)"}, "from_the_chosen_site_Å": 1.79, "film's_change": {"furthest_move": "O by 2.13 Å", "move_over_0.5_Å": "7 O, 1 Ga, 1 In and 1 Zn", "bonds_broken": "4 In–O, 1 Ga–O and 1 Zn–O", "bonds_made": "2 In–O, 3 Ga–O and 2 Zn–O"}, "atoms_within_3.5_Å_xyz": "H 0.00 0.00 0.00; O 0.64 -0.43 0.61; O -0.56 1.17 -1.13; Ga 2.54 0.10 0.29; Zn 0.60 0.28 -2.49; Ga 1.05 -2.35 0.65; Zn -2.41 0.97 -0.61; O 2.34 -0.19 -1.59; O -0.44 -2.78 -0.42; O -2.74 -0.83 0.29; In -0.38 1.78 2.39; Ga 0.19 2.82 -1.51; O 2.59 -1.37 1.57; Ga -2.10 -2.59 0.35", "H's_wavenumbers_cm⁻¹": [3364, 966, 894], "trapped_electrons'_Kohn–Sham_level_eV": {"r²SCAN": -0.07, "HSE06": -0.52, "DD-PBE0": -1.34, "HISS": -0.87, "HSE06, relaxed": -0.71}, "formation_energy_eV": {"r²SCAN": 0.4, "HSE06": 0.16, "DD-PBE0": -0.2, "HISS": 0.14, "HSE06, relaxed": 0.12}, "of_which_the_images'_correction_in_r²SCAN_eV": 0.12, "relaxed_at_+1,_in_r²SCAN_at_the_lower_cutoff": {"over_the_form_given_at_+1_eV": 0.5, "film's_furthest_atom_from_its_first_place_Å": 0.85}}], "level_(+1/−1)_from_the_conduction_edge_eV": {"r²SCAN": 0.76, "HSE06": 0.57, "DD-PBE0": 0.2, "HISS": 0.42, "HSE06, relaxed": 0.53}, "that_level_with_each_form_at_−1_eV": {"searched as H⁻ on metal": {"r²SCAN": 0.9, "HSE06": 0.75, "DD-PBE0": 0.34, "HISS": 0.47, "HSE06, relaxed": 0.71}, "searched as a hydroxyl beside two trapped electrons": {"r²SCAN": 0.76, "HSE06": 0.57, "DD-PBE0": 0.2, "HISS": 0.42, "HSE06, relaxed": 0.53}}, "stable_charge_at_the_conduction_edge,_before_any_hop": {"r²SCAN": "+1", "HSE06": "+1", "DD-PBE0": "+1", "HISS": "+1", "HSE06, relaxed": "+1"}, "those_methods_agree_on_it": true, "notes": ["At charge +1, it settled outside the places or the bonding that were searched, and the values are for where it went.", "In the second form at −1, in r²SCAN, the highest filled level lies over the conduction edge or within 0.3 eV of it, so in a larger cell the band may take its electrons.", "In the second form at −1, the film doesn't go back once the defect is undone, but in r²SCAN stays 0.56 eV over where it began."], "note_on_the_runs": "A run of rough relaxations has up to four, with the time of all and the steps of the longest.", "run_times": ["rough r²SCAN relaxations of a search, in our DFT code, 32 runs (168 to 169 atoms): 31 to 512 s each on 8 vCPUs (AMD EPYC).", "relaxations with a learned potential, and not DFT, 2 runs (169 atoms): 3 to 7 s each on one shared H100.", "r²SCAN relaxation and single point, in our DFT code, 6 runs (168 to 169 atoms): 167 to 502 s each on 8 vCPUs (AMD EPYC, Intel Xeon).", "single points in HSE06, DD-PBE0, HISS, with the search for lower states, in our DFT code, 2 runs (169 atoms): 51 to 58 s each on one H100.", "HSE06 relaxation and single point, in our DFT code, 2 runs (169 atoms): 24 to 25 s each on one H100.", "r²SCAN force constants by finite differences, in our DFT code, 3 runs (169 atoms): 306 to 1,154 s each on 8 vCPUs (AMD EPYC, Intel Xeon).", "rough r²SCAN relaxations of a search, in our DFT code, 27 runs (168 to 169 atoms): 103 to 2,469 s each on 4 vCPUs (AMD EPYC, Intel Xeon).", "single points in HSE06, DD-PBE0, HISS, with the search for lower states, in our DFT code, 2 runs (168 to 169 atoms): 40 s each on one H200.", "HSE06 relaxation and single point, in our DFT code, 2 runs (168 to 169 atoms): 22 s each on one H200.", "the molecule H₂ in each method, in our DFT code (2 atoms): 52 s on one H200.", "single points in r²SCAN, HSE06, DD-PBE0, HISS, with the search for lower states, in our DFT code (168 atoms): 123 s on one H200.", "single points in HSE06, with the search for lower states, in our DFT code (168 atoms): 35 s on one H200."]}